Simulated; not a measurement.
{"formula": "CoRhGa2", "space_group": "P4/mmm", "property": "magnetocrystalline anisotropy and orbital moments", "method": {"name": "r²SCAN with spin–orbit coupling, in the projected form, by second variation, summed by tetrahedra", "program": "dft", "known_error": "On 20 ferromagnetic metals in our tests, given their measured structures and orders, it had the measured easy direction for 16 and the anisotropy constant within a factor of two for 10, but another order can reverse its sign. r²SCAN has no unique form for spins that can tilt. On 60 random magnets with small cells, in the DFT code but with smearing, older PAW data and coarser k-meshes, the spin–orbit part in its multicollinear form, which we trust less, differed from the projected form's by a median of 21%, and had the other sign for 6. In the projected form, second variation came within 10% of self-consistent runs for 56 of the 58 of those that had both."}, "notes": ["The anisotropy is for 0 K, and includes the dipolar energy. We haven't tested the orbital moments against measurements.", "The remaining notes are on the crystal's structure and ground state.", "r²SCAN puts the magnetic metals Cr, Fe and Co too low in energy beside many of their compounds, so one that has been made can seem unstable, most of all where that element is among its competing phases.", "r²SCAN can give a metal moments that are too large, or that the real one lacks, and can choose the wrong order."], "caution": "The crystal's structure or ground state is in some doubt; see the notes after the results.", "structure": {"cell": {"a": 4.198, "c": 2.914}, "sites": [["Co", "1a", 0, 0, 0], ["Rh", "1c", 0.5, 0.5, 0], ["Ga", "2e", 0, 0.5, 0.5]], "relaxed_in": "r²SCAN", "starting_structure": "a calculated one from the Alexandria database"}, "values": {"anisotropy_constant_MJ_per_m3": 0.25, "anisotropy_energy_meV_per_magnetic_atom": 0.079, "easy_axis": "c", "direction_is_clear_of_the_k_point_error": true, "orbital_moments_μB": {"spins along c": {"Co": 0.051}, "spins along a": {"Co": 0.051}}}, "ground_state": {"method": "r²SCAN", "program": "dft", "energy_above_hull_meV_per_atom": 22, "magnetic_order": "antiferromagnetic"}, "notes_on_the_results": {"notes": ["In the calculated order, spins are opposed in all of the Co–Co pairs at 2.91 Å and in all at 4.20 Å. The real crystal's pattern can be another.", "Spin–orbit coupling is added to the collinear state by second variation. In r²SCAN the spin moments within atomic spheres are Co ±1.29 μB.", "The easy axis is c. Spins at right angles to it, along a, cost 0.079 meV per magnetic atom more, so K = 0.247 MJ/m³, to within about 0.006 from the k-points and how they are summed.", "In meV per magnetic atom, the energy along a less that along c is made of +0.085 from spin–orbit coupling in second variation with smearing, +0.000 from removing the smearing and −0.007 from the dipolar fields between the atoms (without a sample's shape). Half the change in each element's spin–orbit energy is Co −0.011, Rh +0.095, Ga −0.004. That splits what two elements cause together equally between them, and would add up to the first part if second order were exact.", "Orbital moments are means over a site's atoms, projected on orthogonalised (Löwdin) atomic orbitals, in second variation, and positive where parallel to the atom's spin.", "The dipolar part is summed over the spin density of the run without spin–orbit coupling. It leaves out each atom's field on itself, taking an atom to be all the points that lie nearest to it. With touching spheres as the atoms, it would be −0.006 meV per magnetic atom, in place of −0.007.", "In its projected form, r²SCAN sees the spin density only along the direction that is being tested, so a tilt of the spins away from that direction has no exchange field.", "The finest k-mesh has 4,096 points. The directions' energies are summed on it by tetrahedra, which have no smearing but converge more slowly with the k-mesh. The density, the spin and orbital moments and the elements' shares have a Gaussian smearing of 0.1 eV. The PAW data and the cutoff, of 561 eV, are the defaults of the DFT code.", "The remaining notes are on the crystal's structure and ground state.", "Another structure of this formula, one from Alexandria in space group P4/mmm too but with its atoms arranged differently, lies 15 meV per atom below the crystal."]}, "run_times": {"this_property": ["r²SCAN single point (8 atoms, 8×8×8 k-mesh, spin-polarised): 16 s on 4 vCPUs (Intel Xeon).", "NumPy and SciPy, dipolar sum over the spin density: 3 s on 4 vCPUs (Intel Xeon).", "r²SCAN single point with force-theorem magnetic anisotropy, continued from the converged state (8 atoms, 8×8×8 k-mesh, 16×16×16 k-mesh for the non-self-consistent bands, spin-polarised): 3.7 min on 4 vCPUs (Intel Xeon).", "Together these used 16 vCPU-minutes."]}}